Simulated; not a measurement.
{"formula": "BaMgF4", "space_group": "Cmc2_1", "property": "point defect", "of": {"defect": "interstitial H"}, "method": {"name": "HSE06 supercell at one k-point, with the atoms held where r²SCAN left them after a search in PBEsol, and corrected for its size", "program": "VASP 6.6.1, with our DFT code for the band gap and the permittivities, and pydefect 0.10.1 for the correction", "known_error": "Hydrogen's levels were 0.09 eV from measured ones on average in eight semiconductors, though in wide gaps it came out deep where a shallow state is also seen."}, "notes": ["Charges from +1 to −1 were calculated, in a supercell of 48 atoms whose images lie 9.5 Å apart. There, at one mean-value k-point, away from Γ, VASP relaxed eleven defect structures with PBEsol, and then, with r²SCAN, the best at each charge that the defect held. A relaxation stops, often at its first step in the second functional, once it is predicted to gain under 4 meV more in the first or 8 meV in the second, and that gain is counted. One that runs out of steps may have up to 50 meV left. The size correction (after Kumagai and Oba) uses a static permittivity of 8.0 to 15.4 by axis.", "Only its likeliest places were calculated, so a lower one may have been missed. Only the nearest neighbours are listed, so longer bonds may be left out.", "The remaining notes are on the crystal's structure and ground state.", "The gap of a halide in r²SCAN is typically 25 to 35% too narrow, by our tests."], "caution": "Some of these results are doubtful; see the notes after them.", "values": {"host_band_gap_eV": 9.31, "stable_charges": [1, -1], "transition_levels": [{"charges": "+1/-1", "above_valence_band_eV": 6.51, "below_conduction_band_eV": 2.81}]}, "structure": {"cell": {"a": 4.124, "b": 14.477, "c": 5.819}, "sites": [["Ba", "4a", 0, 0.148, 0], ["Mg", "4a", 0, 0.4141, 0.0366], ["F", "4a", 0, 0.079, 0.5453], ["F", "4a", 0, 0.3039, 0.2337], ["F", "4a", 0, 0.333, 0.772], ["F", "4a", 0, 0.4753, 0.3462]], "relaxed_in": "r²SCAN", "starting_structure": "a measured one from the Crystallography Open Database"}, "ground_state": {"method": "r²SCAN", "program": "our DFT code", "energy_above_hull_meV_per_atom": 4, "magnetic_order": "none"}, "notes_on_the_results": {"notes": ["VASP then ran HSE06 on three of the defect's structures and on the perfect cell, with the atoms held. Those are the states that were stable in r²SCAN or might become so, and the hybrid hasn't tested any other charge. The valence-band top is the perfect cell's highest level, moved by r²SCAN's step from its k-point to the true top, and the gap of 9.3 eV is HSE06's by our DFT code.", "As the Fermi level rises through the gap, the defect's charge goes from +1 to −1. (+1/−1) lies 6.51 eV above the valence-band top and 2.81 eV below the conduction-band bottom. It takes more than one electron at once (negative U), and there the charge 0 lies 0.64 eV higher.", "Counting from the valence-band top, the study from r²SCAN's energies, in the same gap, has (+1/−1) at 6.44 eV.", "At a charge of +1, it has 2 F at 1.10 to 1.18 Å. At a charge of −1, it has 1 Mg at 2.00 Å, 2 F at 2.35 to 2.43 Å and 2 Ba at 2.62 to 2.75 Å, and one F atom has moved 0.7 Å away from it.", "HSE06 often makes so wide a gap too narrow, by a few tenths of an eV or, in the widest, by over 2 eV, so levels may lie further from one edge or both than is given, and one just inside the true gap may be missed."]}, "run_times": {"this_property": ["Our DFT code, r²SCAN single point (12 atoms, 48 k-points): 9 s on 4 vCPUs (AMD EPYC).", "Our DFT code, HSE06 single point with band energies (12 atoms, 36 k-points, bands at 3 k-points): 46 s on 16 vCPUs (AMD EPYC).", "Our DFT code, r²SCAN single point with band energies (12 atoms, 135 k-points, bands at 4 k-points): 18 s on 4 vCPUs (AMD EPYC).", "Our DFT code, r²SCAN DFPT Γ-point phonons, permittivity and Born charges with their ground state (12 atoms, 48 k-points, further k-points of its own for the field's response): 18 s on 16 vCPUs (AMD EPYC).", "pydefect, finite-size charge corrections, 13 runs: 2 to 3 s each on 4 vCPUs, summing to 29 s.", "Its runs, timed or not, include those on the perfect crystal, and the semilocal search for the defect's structures."]}}